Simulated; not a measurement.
{"property": "hyperfine couplings of a paramagnetic defect, as ESR and ENDOR would see them", "host": "silicon", "formula": "Si", "defect": "Al on a site of Si next to Te on a site of Si", "symbol": "Al_Si–Te_Si", "charge": 0, "spin_S": "1/2", "method": "Every coupling is calculated by DFT, and not measured, in the plane-wave PAW program VASP 6.6.1 (a patched build), with the tensors as in Szász, Hornos, Marsman and Gali (Phys. Rev. B 88, 075202). Each is under its method's name: the screened hybrid HSE06; DD-PBE0, an unscreened hybrid with a share of 1/ε∞ = 0.089 of exact exchange (with ε∞ from HSE06 in our DFT code); the meta-GGA r²SCAN; or the GGA PBEsol. With less exact exchange a trapped carrier tends to spread further. The cell has 216 sites, on r²SCAN's lattice from our DFT code, with the Γ point alone, a cutoff of 280 eV and the PAW files Al_GW, Si_GW and Te_GW. The starting structure and the spin came from an earlier search over sites, shapes and spins, in r²SCAN and HSE06 in our DFT code. HSE06 relaxed it at that spin, aiming at forces under 0.05 eV/Å. Each method was then made self-consistent at that one structure and spin, from HSE06's orbitals. To show the one k-point's error, which is probably smaller in the hybrids, PBEsol was also run on a 2×2×2 Monkhorst–Pack mesh. It leaves out the frozen core's polarisation at Al, Si and Te. The calculation is scalar-relativistic, with no spin–orbit coupling, and so has no g shift and no orbital term. It has no vibrations either. Nuclear spins, moments and abundances are from EasySpin's table, after Stone (IAEA INDC(NDS)-0658 and 0650).", "lab_check": "For nuclei other than transition-metal guests' own, the method passed its check against 73 measured couplings of 45 centres: HSE06's median error in a coupling's size was 7%, with 65 within 30%. DD-PBE0's was 7%, r²SCAN's 10% and PBEsol's 19%. HSE06's median error in 16 measured quadrupole couplings' sizes was 8%, and 58 of 71 centres had the point group of their source's model. Signs weren't checked, and many of the measured values were read from abstracts or from others' tables. Another 8 measured centres have no finished calculation.", "known_error": "In tests in HSE06 on a few centres, the largest coupling of the atom with the most spin changed by up to 7% in a cell twice as large (5 centres, in SiC, AlN, Si₃N₄ and HfO₂), by up to 3% with a higher cutoff and finer grids (9 centres), and by under 1% when relaxed further (10). In the first two of those tests, weaker couplings changed by up to 11% and 6%. All of those were at the Γ point. For five more centres in smaller cells of InGaZnO₄, In₂O₃ and ZnO, three of them at a mean-value point, the higher cutoff and finer grids changed none by over 4%. In narrower gaps the spin reaches further, and the errors are larger: for Se⁺ in Si, in PBEsol, 512 sites on a mesh changed the nearest Si's coupling by about 20%, and a weaker one by over a factor of two. Each PAW file was tested on a few small radicals or free ions, against all-electron X2C in PySCF in the same functional, with the coupling's operator by our own code. Each isotope below has VASP's error in a for the worst test with s-like spin, and for the worst with pure p or d spin, whose a comes from polarisation alone, where there was such a test. Those errors are percentages of the all-electron HSE06 value, and a positive one lies on the side away from zero. With p or d spin, much of r²SCAN's and PBEsol's difference from HSE06 in a is this error in the core's treatment, so b and the atoms' spins compare the functionals more fairly. The field gradients weren't tested in that way. Quadrupole couplings of B, Zn, Ga, Ge and In may be somewhat off. Searching 61 defects again, with three times the random moves, found a lower state at 7 of their 183 stable charges (4%).", "definitions": "Couplings are for H = S·A·I, with the state's whole spin S, and include the sign of the isotope's magnetic moment. The isotropic part a is the contact term. The axial part b is half of the dipolar principal value of largest size, so an axial tensor has a + 2b along its axis and a − b across it. At g = 2, 28.0 MHz splits a line by 1 mT. Vzz is the electric field gradient's principal value of largest size, and η is |Vxx − Vyy|/|Vzz|. In the methods other than HSE06, b and Vzz are from the principal values whose axes lie nearest to HSE06's. An atom's spin is the net spin, in electrons, of all the space that is nearer to it than to any other atom, so a vacancy's is shared among its neighbours. The parts by angular momentum are those within its PAW sphere, which misses much of a diffuse orbital and can take in some of a neighbour's. Places are in Å from the defect's middle. They and the axes are in the Cartesian frame of the primitive cell below. A small v is a vacancy.", "notes": ["In HSE06 25% of the net spin lies on the half of the cell's atoms that are furthest from the defect and from its main spins, so the cell is too small for this state, and its couplings would be quite different in a real crystal.", "The quadrupole coupling of Al may be somewhat too small, through its PAW file."], "structure_in_HSE06": {"in_words": "One Al lies on a 4-fold site of Si, with 3 Si at 2.40 Å and 1 Te at 2.69 Å. One Te lies on a 4-fold site of Si, with 3 Si at 2.62 Å and 1 Al at 2.69 Å. Those two atoms are 2.69 Å apart.", "atoms_as_element_x_y_z_spin": ["Al -0.78 -0.78 0.78 0.02", "Te 0.78 0.78 -0.78 0.03", "Si 0.79 -2.06 2.06 0.00", "Si -2.06 0.79 2.06 0.00", "Si -2.06 -2.06 -0.79 0.00", "Si 2.24 2.24 0.82 0.08", "Si 2.24 -0.82 -2.24 0.08", "Si -0.82 2.25 -2.25 0.08"]}, "spin_on_all_atoms_by_element": {"HSE06": {"Al": 0.02, "Si": 0.96, "Te": 0.03}, "DD-PBE0": {"Al": 0.02, "Si": 0.96, "Te": 0.03}, "r²SCAN": {"Al": 0.01, "Si": 0.96, "Te": 0.02}, "PBEsol": {"Al": 0.02, "Si": 0.95, "Te": 0.03}, "PBEsol on the mesh": {"Al": 0.01, "Si": 0.96, "Te": 0.03}}, "isotopes": {"¹²⁵Te": {"I": "1/2", "γ/2π_MHz/T": -13.545, "natural_abundance_percent": 7.07, "tests_on_radicals": {"with s-like spin": {"all_electron_a_in_HSE06_MHz": -3150, "VASP's_error_percent": {"HSE06": -4, "r²SCAN": -17, "PBEsol": 0}}, "with pure p spin": {"all_electron_a_in_HSE06_MHz": 307, "VASP's_error_percent": {"HSE06": 92, "r²SCAN": 212, "PBEsol": 50}}, "VASP's_error_in_b_in_HSE06_percent": 3}}, "²⁷Al": {"I": "5/2", "γ/2π_MHz/T": 11.103, "Q_barn": 0.1466, "natural_abundance_percent": 100.0, "tests_on_radicals": {"with s-like spin": {"all_electron_a_in_HSE06_MHz": 640, "VASP's_error_percent": {"HSE06": -1, "r²SCAN": -5, "PBEsol": 0}}, "with pure p spin": {"all_electron_a_in_HSE06_MHz": -118, "VASP's_error_percent": {"HSE06": 4, "r²SCAN": 11, "PBEsol": -4}}, "VASP's_error_in_b_in_HSE06_percent": 0}}, "²⁹Si": {"I": "1/2", "γ/2π_MHz/T": -8.465, "natural_abundance_percent": 4.6832, "tests_on_radicals": {"with s-like spin": {"all_electron_a_in_HSE06_MHz": -416, "VASP's_error_percent": {"HSE06": 1, "r²SCAN": -5, "PBEsol": 2}}, "with pure p spin": {"all_electron_a_in_HSE06_MHz": -145, "VASP's_error_percent": {"HSE06": 3, "r²SCAN": -15, "PBEsol": 8}}, "VASP's_error_in_b_in_HSE06_percent": -1}}}, "about_the_shells": "No symmetry was imposed on the runs. The approximate point group has those of the crystal's operations that keep the nearby atoms within 0.07 Å (0.2 Å in a flexible network, if its bonds match), and the main spins and their couplings within 15%, in HSE06 or on a mesh if one was run. Spins and tensors are averaged over it, since the supercell and its k-point often have less symmetry than the defect. Where they split like nuclei by more than that, the group found is too low. A shell is the nuclei of one element that lie about as far from the defect's middle and whose principal values match within about 5% of the largest, by symmetry or by chance. Its values are their mean, and its place, neighbours and axis are those of one of them. Only the defect's own atoms, those with the most spin and the most strongly coupled are given, and none that lies nearly as close to the defect's image in the next cell. The values are for one frozen structure, whose spin can be gathered on fewer atoms than ESR finds. A real centre that hops or tunnels between like distortions shows their average, and one on another of the host's sites may differ.", "approximate_point_group": "C3v", "shells": [{"nucleus": "¹²⁵Te", "count": 1, "role": "the defect's own", "place_Å": "0.78 0.78 -0.78", "from_the_nearest_atom_with_the_most_spin_Å": 2.62, "neighbours": "3 Si at 2.62 Å and 1 Al at 2.69 Å", "spin_on_each_atom": {"HSE06": 0.026, "DD-PBE0": 0.028, "r²SCAN": 0.021, "PBEsol": 0.028, "PBEsol on the mesh": 0.027}, "spin_in_its_sphere_in_HSE06": {"s": 0.031, "p": -0.009, "d": 0.003}, "isotropic_a_MHz": {"HSE06": -2421, "DD-PBE0": -2224, "r²SCAN": -2272, "PBEsol": -1869, "PBEsol on the mesh": -1585}, "axial_b_MHz": {"HSE06": -33.6, "DD-PBE0": -27.1, "r²SCAN": -36.3, "PBEsol": -18.5, "PBEsol on the mesh": -14.4}, "principal_values_in_HSE06_MHz": [-2488, -2388, -2388], "axis_of_b_in_HSE06": "0.58 0.58 -0.58"}, {"nucleus": "²⁷Al", "count": 1, "role": "the defect's own", "place_Å": "-0.78 -0.78 0.78", "from_the_nearest_atom_with_the_most_spin_Å": 4.27, "neighbours": "3 Si at 2.40 Å and 1 Te at 2.69 Å", "spin_on_each_atom": {"HSE06": 0.015, "DD-PBE0": 0.016, "r²SCAN": 0.015, "PBEsol": 0.017, "PBEsol on the mesh": 0.014}, "spin_in_its_sphere_in_HSE06": {"s": 0.001, "p": 0.003}, "isotropic_a_MHz": {"HSE06": 6.69, "DD-PBE0": 6.54, "r²SCAN": 8.63, "PBEsol": 6.93, "PBEsol on the mesh": 5.0}, "axial_b_MHz": {"HSE06": 1.24, "DD-PBE0": 1.34, "r²SCAN": 1.24, "PBEsol": 1.35, "PBEsol on the mesh": 1.13}, "principal_values_in_HSE06_MHz": [9.16, 5.45, 5.45], "axis_of_b_in_HSE06": "0.58 0.58 -0.58", "quadrupole_coupling_eQVzz/h_MHz": {"HSE06": 20.0, "DD-PBE0": 19.4, "r²SCAN": 19.3, "PBEsol": 18.8, "PBEsol on the mesh": 18.4}, "η_in_HSE06": 0.0}, {"nucleus": "²⁹Si", "count": 3, "role": "the one with the most spin in HSE06", "place_Å": "-0.82 2.24 -2.25", "neighbours": "3 Si at 2.34 Å and 1 Te at 2.62 Å", "spin_on_each_atom": {"HSE06": 0.084, "DD-PBE0": 0.079, "r²SCAN": 0.086, "PBEsol": 0.067, "PBEsol on the mesh": 0.06}, "spin_in_its_sphere_in_HSE06": {"s": 0.002, "p": 0.026, "d": 0.001}, "isotropic_a_MHz": {"HSE06": -11.8, "DD-PBE0": -9.11, "r²SCAN": -18.1, "PBEsol": -7.57, "PBEsol on the mesh": -14.1}, "axial_b_MHz": {"HSE06": -8.72, "DD-PBE0": -8.3, "r²SCAN": -9.28, "PBEsol": -6.94, "PBEsol on the mesh": -6.11}, "principal_values_in_HSE06_MHz": [-29.2, -3.14, -2.97], "axis_of_b_in_HSE06": "0.60 -0.56 0.56"}, {"nucleus": "²⁹Si", "count": 6, "place_Å": "0.71 6.17 4.74", "from_the_nearest_atom_with_the_most_spin_Å": 5.76, "neighbours": "4 Si at 2.35 to 2.36 Å", "spin_on_each_atom": {"HSE06": 0.007, "DD-PBE0": 0.007, "r²SCAN": 0.007, "PBEsol": 0.006, "PBEsol on the mesh": 0.007}, "spin_in_its_sphere_in_HSE06": {"s": 0.002, "p": 0.001}, "isotropic_a_MHz": {"HSE06": -21.4, "DD-PBE0": -21.0, "r²SCAN": -20.8, "PBEsol": -21.8, "PBEsol on the mesh": -16.6}, "axial_b_MHz": {"HSE06": -0.35, "DD-PBE0": -0.34, "r²SCAN": -0.39, "PBEsol": -0.28, "PBEsol on the mesh": -0.31}, "principal_values_in_HSE06_MHz": [-22.1, -21.1, -21.0], "axis_of_b_in_HSE06": "0.77 -0.48 -0.41"}, {"nucleus": "²⁹Si", "count": 3, "place_Å": "6.17 6.17 -0.72", "from_the_nearest_atom_with_the_most_spin_Å": 5.77, "neighbours": "4 Si at 2.35 to 2.36 Å", "spin_on_each_atom": {"HSE06": 0.004, "DD-PBE0": 0.004, "r²SCAN": 0.004, "PBEsol": 0.004, "PBEsol on the mesh": 0.005}, "spin_in_its_sphere_in_HSE06": {"s": 0.002}, "isotropic_a_MHz": {"HSE06": -21.7, "DD-PBE0": -21.7, "r²SCAN": -21.2, "PBEsol": -23.0, "PBEsol on the mesh": -16.1}, "axial_b_MHz": {"HSE06": -0.19, "DD-PBE0": -0.19, "r²SCAN": -0.22, "PBEsol": -0.16, "PBEsol on the mesh": -0.1}, "principal_values_in_HSE06_MHz": [-22.1, -21.6, -21.5], "axis_of_b_in_HSE06": "0.71 0.71 0.01"}, {"nucleus": "²⁹Si", "count": 3, "place_Å": "0.71 6.17 -0.71", "from_the_nearest_atom_with_the_most_spin_Å": 4.49, "neighbours": "4 Si at 2.36 Å", "spin_on_each_atom": {"HSE06": 0.003, "DD-PBE0": 0.003, "r²SCAN": 0.003, "PBEsol": 0.004, "PBEsol on the mesh": 0.004}, "spin_in_its_sphere_in_HSE06": {"s": 0.002}, "isotropic_a_MHz": {"HSE06": -21.2, "DD-PBE0": -21.4, "r²SCAN": -21.1, "PBEsol": -23.7, "PBEsol on the mesh": -18.0}, "axial_b_MHz": {"HSE06": 0.06, "DD-PBE0": 0.05, "r²SCAN": 0.08, "PBEsol": 0.04, "PBEsol on the mesh": 0.05}, "principal_values_in_HSE06_MHz": [-21.3, -21.2, -21.0]}, {"nucleus": "²⁹Si", "count": 3, "caution": "Some of these results are doubtful; see the notes after them.", "place_Å": "3.44 -4.73 -3.44", "from_the_nearest_atom_with_the_most_spin_Å": 4.26, "neighbours": "4 Si at 2.36 Å", "spin_on_each_atom": {"HSE06": 0.003, "DD-PBE0": 0.003, "r²SCAN": 0.003, "PBEsol": 0.003, "PBEsol on the mesh": 0.004}, "spin_in_its_sphere_in_HSE06": {"s": 0.001}, "isotropic_a_MHz": {"HSE06": -13.2, "DD-PBE0": -13.1, "r²SCAN": -13.2, "PBEsol": -12.8, "PBEsol on the mesh": -5.93}, "axial_b_MHz": {"HSE06": 0.1, "DD-PBE0": 0.08, "r²SCAN": 0.1, "PBEsol": 0.06, "PBEsol on the mesh": 0.04}, "principal_values_in_HSE06_MHz": [-13.4, -13.3, -13.1], "axis_of_b_in_HSE06": "0.24 0.94 -0.24", "notes_on_the_results": {"caution": ["Between the one k-point and the mesh, PBEsol differs by over a third in this shell's largest hyperfine coupling, so every method is rough there."]}}, {"nucleus": "²⁹Si", "count": 6, "place_Å": "2.08 4.82 3.39", "from_the_nearest_atom_with_the_most_spin_Å": 3.64, "neighbours": "4 Si at 2.35 to 2.36 Å", "spin_on_each_atom": {"HSE06": 0.011, "DD-PBE0": 0.011, "r²SCAN": 0.011, "PBEsol": 0.011, "PBEsol on the mesh": 0.009}, "spin_in_its_sphere_in_HSE06": {"s": 0.001, "d": 0.001}, "isotropic_a_MHz": {"HSE06": -11.0, "DD-PBE0": -10.3, "r²SCAN": -11.0, "PBEsol": -8.8, "PBEsol on the mesh": -8.16}, "axial_b_MHz": {"HSE06": -0.5, "DD-PBE0": -0.46, "r²SCAN": -0.55, "PBEsol": -0.38, "PBEsol on the mesh": -0.24}, "principal_values_in_HSE06_MHz": [-12.0, -10.9, -10.1], "axis_of_b_in_HSE06": "0.95 -0.09 0.29"}], "agreement_between_methods": {"about": "Each is against HSE06. The overlap is 1 − Σ|s − s′|/Σ(|s| + |s′|) over all atoms, and is 1 where their spins are the same. The counts and the mean are over the shells above that have a principal value of 5 MHz or more in HSE06, and the mean is of the changes' sizes, in the principal value whose axis lies nearest to that of HSE06's largest.", "DD-PBE0": {"overlap_of_the_atoms'_spins": 0.98, "shells_with_the_same_sign_of_a": "8 of 8", "same_strongest_shell": true, "mean_change_in_the_largest_principal_value_percent": 4}, "r²SCAN": {"overlap_of_the_atoms'_spins": 0.98, "shells_with_the_same_sign_of_a": "8 of 8", "same_strongest_shell": true, "mean_change_in_the_largest_principal_value_percent": 7}, "PBEsol": {"overlap_of_the_atoms'_spins": 0.94, "shells_with_the_same_sign_of_a": "8 of 8", "same_strongest_shell": true, "mean_change_in_the_largest_principal_value_percent": 12}}, "host_crystal": {"space_group": "Fd-3m", "primitive_cell_Å": ["0.0000 2.7221 -2.7221", "-2.7221 -2.7221 0.0000", "0.0000 2.7221 2.7221"], "supercell_matrix": [[-3, -6, -3], [-3, 0, 3], [-3, 0, -3]], "nearest_image_Å": 16.3}, "run_times": ["a rough start in PBEsol or PBEsol+U, an HSE06 relaxation, and the couplings in HSE06 and then in the three other methods, and in PBEsol on a mesh, in VASP (216 atoms): 4,349 s on 32 vCPUs (AMD EPYC)."]}